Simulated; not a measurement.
{"formula": "Sr2La3Co4FeO15", "space_group": "R3m", "property": "band gap", "method": {"name": "HSE06, without phonons or spin–orbit coupling", "program": "dft", "known_error": "In our tests HSE06 and r²SCAN disagreed on which magnets are half-metals, as on Co₂MnSi and Co₂FeSi, and we have no test of one spin's gap against measurement."}, "notes": ["HSE06 exaggerates a metal's splitting of the spins, and can make a half-metal of one that really has no such gap, or no moments.", "The calculation keeps the crystal's symmetry, so it could miss a gap that needs orbitals or charges to order, or atoms to pair.", "The remaining notes are on the crystal's structure and ground state.", "r²SCAN+U can choose the wrong magnetic order, or give one to a crystal that really has none."], "caution": "Some of these results are doubtful; see the notes after them.", "values": {"band_gap_eV": 0.0, "gap_of_one_spin_eV": 2.81, "sizes_of_the_largest_moments_within_atomic_spheres_μB": {"Fe": 3.71, "Co": 1.91, "O": 0.12}}, "structure": {"cell": {"a": 5.425, "c": 33.255}, "sites": [["Sr", "3a", 0, 0, 0], ["Sr", "3a", 0, 0, 0.1994], ["La", "3a", 0, 0, 0.3988], ["La", "3a", 0, 0, 0.6013], ["La", "3a", 0, 0, 0.7993], ["Co", "3a", 0, 0, 0.0997], ["Co", "3a", 0, 0, 0.2997], ["Co", "3a", 0, 0, 0.4997], ["Co", "3a", 0, 0, 0.6996], ["Fe", "3a", 0, 0, 0.8996], ["O", "9b", 0.1659, 0.8341, 0.5328], ["O", "9b", 0.1639, 0.8361, 0.7343], ["O", "9b", 0.1659, 0.8341, 0.3327], ["O", "9b", 0.1674, 0.8326, 0.933], ["O", "9b", 0.1705, 0.8295, 0.1321]], "relaxed_in": "r²SCAN+U (U = 2.3 eV on Co and 2.5 eV on Fe)", "starting_structure": "a calculated one from the Materials Project"}, "ground_state": {"method": "r²SCAN+U", "program": "dft", "energy_above_hull_meV_per_atom": 22, "band_gap_eV": 0.0, "magnetic_order": "ferromagnetic"}, "notes_on_the_results": {"notes": ["Those differ slightly, which adds to the error of any difference between the runs, and can by itself fail a check.", "It is a half-metal in HSE06: the minority spin has a gap of 2.81 eV, with the Fermi level about 1.0 eV above the gap's lower edge.", "HSE06's state is the lower of two that were found with the d or f orbitals filled differently, by 12 meV per atom.", "In r²SCAN+U it is a half-metal too.", "The remaining notes are on the crystal's structure and ground state.", "The Co and Fe ions lie on a symmetry axis and, by a rough count from the net moment, may have their d level partly filled, and no run started from a Jahn–Teller distortion that alternates from ion to ion. So r²SCAN+U could have missed a gap that needs such a distortion, or an order of the orbitals or charges.", "The crystal comes out as a metal with its U, which suits insulators: a U favours moments, and an order of charges or orbitals that would open a gap can be missed."]}, "run_times": {"this_property": ["HSE06 single point with band energies (25 atoms, 50 k-points, bands at 8 k-points, spin-polarised): 21 min on 16 vCPUs (AMD EPYC).", "PBEsol+U single point (25 atoms, 16 k-points, spin-polarised): 25 s on 4 vCPUs (AMD EPYC).", "PBEsol+U search for the lowest filling of the orbitals (25 atoms, 16 k-points, spin-polarised, light settings): 12 min on 4 vCPUs (AMD EPYC).", "PBEsol+U single point, 5 runs (25 atoms, 16 k-points, spin-polarised): 17 s to 3.1 min each on 4 vCPUs (AMD EPYC), summing to 7.7 min.", "HSE06 single point with band energies (25 atoms, 50 k-points, bands at 8 k-points, spin-polarised): 4.0 min on 16 vCPUs (AMD EPYC).", "Together these used 7.9 vCPU-hours."]}}